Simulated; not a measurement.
{"formula": "C17H21BrO", "space_group": "P2_1", "property": "Bader charges", "method": {"name": "r²SCAN+rVV10, with Bader's analysis of the density", "program": "our DFT code", "known_error": "In our tests on over 100 crystals, our DFT code's and VASP's mean charges of an element differed by 0.01 e in the median, and by about 0.3 e at most, in perchlorates, where our DFT code's match a calculation with all the electrons."}, "notes": ["Sites are numbered by element in the order of the structure's list, and are given only where an element's atoms differ by 0.05 e or more.", "A Bader charge is not an oxidation state: in a salt it's usually smaller, and in an alloy it also counts how the atoms share the space.", "Our own script averages the atoms' charges, and gives any maximum of the density on a bond between two like atoms of a non-metal or metalloid to those atoms.", "The remaining notes are on the crystal's structure and ground state.", "In a crystal of molecules, the gap in r²SCAN+rVV10 was typically 35 to 45% narrower than by G₀W₀ in our tests."], "values": {"mean_charges_e": {"C": 0.05, "H": 0.02, "O": -1.13, "Br": -0.11}, "charges_of_unlike_sites_e": {"C1": -0.02, "C2": 0.54, "C3": -0.03, "C4": -0.04, "C5": 0.0, "C6": 0.01, "C7": -0.02, "C8": -0.02, "C9": -0.07, "C10": 0.5, "C11": 0.0, "C12": 0.02, "C13": 0.06, "C14": -0.04, "C15": 0.02, "C16": -0.13, "C17": 0.0, "H1": 0.02, "H2": -0.01, "H3": -0.01, "H4": 0.06, "H5": 0.02, "H6": 0.02, "H7": 0.0, "H8": 0.01, "H9": 0.11, "H10": 0.02, "H11": 0.01, "H12": 0.0, "H13": 0.02, "H14": 0.02, "H15": 0.0, "H16": -0.01, "H17": 0.08, "H18": 0.02, "H19": 0.07, "H20": -0.02, "H21": 0.01}, "mean_basin_volumes_Å3": {"C": 9.2, "H": 6.9, "O": 13.1, "Br": 37.6}}, "structure": {"cell": {"a": 4.548, "b": 9.705, "c": 16.263, "beta": 91.14}, "sites": [["C", "2a", 0.0061, 0, 0.3349], ["C", "2a", 0.0312, 0.7634, 0.1461], ["C", "2a", 0.0444, 0.8714, 0.2854], ["C", "2a", 0.0521, 0.3536, 0.9955], ["C", "2a", 0.0874, 0.3784, 0.8], ["C", "2a", 0.0803, 0.5053, 0.3078], ["C", "2a", 0.1216, 0.2555, 0.9364], ["C", "2a", 0.1202, 0.3622, 0.4357], ["C", "2a", 0.185, 0.7572, 0.3109], ["C", "2a", 0.1888, 0.6284, 0.259], ["C", "2a", 0.186, 0.3534, 0.073], ["C", "2a", 0.2409, 0.6159, 0.4401], ["C", "2a", 0.2466, 0.4839, 0.3891], ["C", "2a", 0.3312, 0.1555, 0.9557], ["C", "2a", 0.3499, 0.7399, 0.3911], ["C", "2a", 0.3912, 0.2513, 0.0907], ["C", "2a", 0.4671, 0.1527, 0.0332], ["H", "2a", 0.0347, 0.4785, 0.8274], ["H", "2a", 0.0145, 0.6348, 0.4595], ["H", "2a", 0.1137, 0.8785, 0.5529], ["H", "2a", 0.1134, 0.931, 0.0186], ["H", "2a", 0.0932, 0.4129, 0.2696], ["H", "2a", 0.1104, 0.0874, 0.3043], ["H", "2a", 0.1526, 0.0231, 0.6801], ["H", "2a", 0.094, 0.9929, 0.3975], ["H", "2a", 0.1275, 0.4304, 0.1181], ["H", "2a", 0.2285, 0.5253, 0.6617], ["H", "2a", 0.14, 0.2666, 0.4007], ["H", "2a", 0.2313, 0.3479, 0.4952], ["H", "2a", 0.2663, 0.7833, 0.1361], ["H", "2a", 0.3286, 0.3732, 0.7983], ["H", "2a", 0.3399, 0.8335, 0.428], ["H", "2a", 0.3746, 0.6033, 0.4965], ["H", "2a", 0.387, 0.078, 0.9105], ["H", "2a", 0.417, 0.6089, 0.2395], ["H", "2a", 0.3703, 0.5745, 0.9519], ["H", "2a", 0.4766, 0.4606, 0.3754], ["H", "2a", 0.4167, 0.2238, 0.6226], ["O", "2a", 0.0024, 0.6356, 0.1876], ["Br", "2a", 0.4262, 0.7466, 0.8028]], "relaxed_in": "r²SCAN+rVV10", "starting_structure": "a measured one from the Crystallography Open Database"}, "ground_state": {"method": "r²SCAN+rVV10", "program": "our DFT code", "energy_above_hull_meV_per_atom": 135, "magnetic_order": "none"}, "notes_on_the_results": {"notes": ["The remaining notes are on the crystal's structure and ground state.", "Its volume ends 8% smaller than in the measured structure from which it began. The calculation leaves out thermal and zero-point expansion."]}, "run_times": {"this_property": ["Our DFT code, r²SCAN+rVV10 single point with Bader charges (80 atoms, 60 k-points): 48 s on 16 vCPUs (Intel Xeon)."]}}